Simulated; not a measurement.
{"material": "P6₃/mmc Ru(10-10) on P6₃/mmc Ti(10-11)", "family": "joints between two conductors", "design": {"substrate": "Ti", "film": "Ru", "fit": 1}, "method": "One abrupt interface between two stoichiometric slabs in vacuum, at 0 K, with the film strained to the substrate. Indices are on the axes of each space group's standard setting. Each crystal was relaxed beforehand in r²SCAN+rVV10 in VASP. The learned potential PET-MAD ranked its faces and endings, and with D3 chose the arrangement, and but for magnetic metals and some other magnets set the film's thinning and inner displacements and each slab's far face, which DFT holds as they are. r²SCAN+rVV10 in our DFT code (PAW, 480 eV, dipole correction) relaxed up to 6 Å on each side of the interface, and the same atoms of each slab alone, for up to three pairs of endings. The values are those of the pair with the highest work of separation less the cost of its two cuts, which is the potential's less what the bare slabs gain in DFT.", "check_against_measurements": {"summary": "The works were compared with published values for 30 pairs. The 6 pairs of solid elements, whose values rest on estimated surface energies, were 0.27 J/m² off (root mean square), but the 24 of a metal on a carbide, nitride or boride, mostly measured as liquid drops and then raised by 28% (the median by which the solid metals' calculated surface energies exceed their liquids' measured surface tensions), were 1.3 J/m² too high on average, and their differences hardly beat predicting none (1.15 against 1.26 J/m²). The work functions of 41 faces, nearly all of elements, were 0.31 eV off, and 0.11 eV too low on average. Works between other compounds, and the distance, are unchecked. About a fifth of the library was added after this comparison: most of its magnets, ordered alloys and semimetals, every crystal of over 24 atoms, and those with Pr, Nd or a noble gas.", "properties": {"work of separation": {"bar": "missed, with an error in a change of 1.18 J/m², against a bar of 0.45 and 1.44 for predicting no change", "least_change_taken_as_resolved": "1.45 J/m²"}, "contact potential": {"bar": "missed, with an error in a change of 0.41 eV, against a bar of 0.30 and 0.82 for predicting no change", "least_change_taken_as_resolved": "0.45 eV"}}}, "warnings": ["Nothing tests how far the two crystals would react in time, or whether this interface could be grown. Other faces, endings or oxygen contents can give very different values."], "substrate": {"formula": "Ti", "space_group": "P6_3/mmc", "lattice_lengths_A": [2.93, 2.93, 4.638], "face": "(10-11)", "cells_in_the_ending": 1, "outer_planes_before_relaxing": "Ti, Ti at 0.4 Å, Ti at 2.2 Å, Ti at 2.6 Å", "bare_work_function_eV": 4.04}, "film": {"formula": "Ru", "space_group": "P6_3/mmc", "lattice_lengths_A": [2.699, 2.699, 4.267], "face": "(10-10)", "cells_in_the_ending": 1, "outer_planes_before_relaxing": "Ru, Ru at 0.8 Å, Ru at 2.3 Å", "note": "The lattice lengths are the unstrained crystal's, and the bare levels the strained film's.", "bare_work_function_eV": 4.92}, "fit": "4 cells of Ru(10-10) on 3 of Ti(10-11), with [2-423] along [1-10-1], in 46.5 Å² and 76 atoms; the film is strained by +3.0% and −2.1% in the plane and +0.1% along its normal", "values": {"work_of_separation_J_per_m2": 6.04, "shortest_distance_across_A": 2.41, "contact_potential_eV": 0.88}, "standard_errors": {}, "definitions": {"work_of_separation_J_per_m2": "The energy to part the interface into two relaxed slabs, with the film still strained.", "shortest_distance_across_A": "The shortest distance between an atom of the substrate and one of the film.", "contact_potential_eV": "The film's work function less the substrate's, on the bare faces that join."}, "search": ["the learned potential PET-MAD, with D3's dispersion, relaxed 32 placings, and has a work of separation of 6.23 J/m² for this one", "Ti ends, before relaxing and in one cell of its face, in Ti, Ti at 0.4 Å, Ti at 2.2 Å, Ti at 2.6 Å", "Ru ends, before relaxing and in one cell of its face, in Ru, Ru at 0.8 Å, Ru at 2.3 Å"], "other_endings": [], "bonding": "shortest distance across 2.41 Å (Ru–Ti, the film's atom first); contacts within 1.17 times their covalent radii and 0.7 Å of both atoms' shortest: Ru–Ti 47.3 per nm² at 2.41–3.03 Å", "structure": {"cell_A": [[-4.395, -5.286, 0.0], [4.395, -5.286, 0.0], [0.0, 0.0, 36.0]], "symbols": "Ti Ti Ti Ti Ti Ti Ti Ti Ti Ti Ti Ti Ti Ti Ti Ti Ti Ti Ti Ti Ti Ti Ti Ti Ti Ti Ti Ti Ti Ti Ti Ti Ti Ti Ti Ti Ru Ru Ru Ru Ru Ru Ru Ru Ru Ru Ru Ru Ru Ru Ru Ru Ru Ru Ru Ru Ru Ru Ru Ru Ru Ru Ru Ru Ru Ru Ru Ru Ru Ru Ru Ru Ru Ru Ru Ru", "substrate_atoms": 36, "positions_from_the_learned_potential_A": [[2.92, -5.4, 6.55], [-0.01, -2.55, 6.94], [-1.46, -4.28, 8.58], [2.93, -6.69, 9.01], [-0.0, -3.04, 10.85], [-0.0, -0.2, 11.21], [-1.46, -1.82, 13.07], [0.02, -4.29, 13.42], [-0.05, -0.56, 15.28], [-1.45, -3.09, 15.52], [-0.06, -4.63, 17.46], [-0.08, -1.85, 17.67], [-2.94, -5.4, 6.55], [-1.48, -7.84, 6.94], [1.47, -4.28, 8.58], [-2.93, -6.69, 9.01], [-1.47, -8.33, 10.85], [-1.46, -5.48, 11.21], [1.46, -1.82, 13.07], [2.94, -4.25, 13.4], [-1.45, -5.93, 15.34], [1.52, -3.07, 15.67], [2.95, -4.66, 17.91], [-1.45, -7.01, 18.0], [-0.01, -5.4, 6.55], [1.45, -7.84, 6.94], [0.0, -9.56, 8.58], [-0.0, -6.69, 9.01], [1.46, -8.33, 10.85], [1.46, -5.48, 11.21], [0.0, -7.11, 13.07], [-2.94, -4.29, 13.43], [1.53, -5.85, 15.26], [-0.04, -8.35, 15.67], [-2.84, -4.63, 17.45], [1.56, -7.13, 17.66], [-1.45, -4.51, 29.45], [0.75, -5.83, 28.8], [-1.44, -5.83, 27.28], [0.75, -7.15, 26.5], [-1.44, -4.51, 24.92], [0.75, -5.83, 24.15], [-1.45, -5.8, 22.59], [0.76, -7.16, 21.83], [-1.45, -4.49, 20.18], [0.74, -5.82, 19.56], [-1.45, -1.87, 29.45], [0.75, -3.19, 28.8], [-1.44, -3.19, 27.28], [0.75, -4.51, 26.5], [-1.44, -1.86, 24.92], [0.74, -3.19, 24.15], [-1.45, -3.18, 22.56], [0.74, -4.49, 21.84], [-1.45, -1.88, 20.2], [0.88, -3.21, 19.46], [2.95, -4.51, 29.45], [-3.64, -5.83, 28.8], [2.95, -5.83, 27.28], [0.75, -1.87, 26.5], [2.95, -4.51, 24.92], [-3.64, -5.83, 24.15], [2.95, -5.85, 22.59], [0.74, -1.88, 21.83], [2.94, -4.53, 20.37], [-3.64, -5.82, 19.56], [-1.45, -7.15, 29.45], [0.75, -8.48, 28.8], [-1.44, -8.47, 27.28], [-3.64, -4.51, 26.5], [-1.44, -7.15, 24.92], [0.76, -8.47, 24.15], [-1.45, -8.47, 22.64], [-3.64, -4.49, 21.84], [-1.45, -7.15, 20.4], [0.61, -8.49, 19.46]], "relaxed_positions_A": [[2.92, -5.4, 6.55], [-0.01, -2.55, 6.94], [-1.46, -4.28, 8.58], [2.93, -6.69, 9.01], [-0.0, -3.04, 10.85], [0.0, -0.2, 11.21], [-1.46, -1.82, 13.07], [0.0, -4.29, 13.44], [-0.04, -0.58, 15.29], [-1.46, -3.1, 15.53], [-0.07, -4.64, 17.5], [-0.08, -1.84, 17.73], [-2.94, -5.4, 6.55], [-1.48, -7.84, 6.94], [1.47, -4.28, 8.58], [-2.93, -6.69, 9.01], [-1.47, -8.33, 10.85], [-1.46, -5.48, 11.21], [1.46, -1.82, 13.07], [2.93, -4.25, 13.41], [-1.46, -5.94, 15.34], [1.51, -3.08, 15.69], [2.94, -4.63, 17.91], [-1.46, -7.0, 18.02], [-0.01, -5.4, 6.55], [1.45, -7.84, 6.94], [0.0, -9.56, 8.58], [-0.0, -6.69, 9.01], [1.46, -8.33, 10.85], [1.46, -5.48, 11.21], [0.0, -7.11, 13.07], [-2.93, -4.29, 13.44], [1.51, -5.86, 15.28], [-0.04, -8.37, 15.69], [-2.85, -4.64, 17.5], [1.55, -7.12, 17.72], [-1.46, -4.47, 29.49], [0.74, -5.79, 28.84], [-1.45, -5.79, 27.32], [0.74, -7.12, 26.54], [-1.45, -4.47, 24.96], [0.74, -5.79, 24.19], [-1.45, -5.78, 22.63], [0.76, -7.13, 21.88], [-1.45, -4.45, 20.18], [0.73, -5.78, 19.58], [-1.46, -1.83, 29.49], [0.74, -3.15, 28.84], [-1.45, -3.15, 27.32], [0.74, -4.47, 26.54], [-1.45, -1.83, 24.96], [0.73, -3.15, 24.18], [-1.45, -3.15, 22.59], [0.73, -4.46, 21.88], [-1.45, -1.84, 20.22], [0.88, -3.17, 19.49], [2.94, -4.47, 29.49], [-3.65, -5.79, 28.84], [2.94, -5.79, 27.32], [0.74, -1.83, 26.54], [2.94, -4.47, 24.96], [-3.65, -5.79, 24.19], [2.94, -5.8, 22.63], [0.73, -1.84, 21.88], [2.94, -4.49, 20.39], [-3.64, -5.78, 19.58], [-1.46, -7.12, 29.49], [0.74, -8.44, 28.84], [-1.45, -8.44, 27.32], [-3.65, -4.47, 26.54], [-1.45, -7.11, 24.96], [0.76, -8.44, 24.18], [-1.45, -8.44, 22.67], [-3.64, -4.46, 21.88], [-1.45, -7.1, 20.44], [0.6, -8.45, 19.49]], "largest_force_eV_per_A": 0.024}, "run_times": ["structure search with the learned potential PET-MAD and D3 (76 atoms): 134 s on 16 vCPUs (AMD EPYC).", "r²SCAN+rVV10 relaxation of a slab in our DFT code, 3 runs (36 to 76 atoms): 63 to 373 s each on 16 vCPUs (AMD EPYC).", "r²SCAN+rVV10 single point of a slab in our DFT code, 3 runs (36 to 76 atoms): 43 to 350 s each on 16 vCPUs (AMD EPYC)."]}